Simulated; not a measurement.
{"formula": "C20H19ClN2O", "space_group": "P1", "property": "spin–orbit splittings at the band edges", "method": {"name": "r²SCAN with spin–orbit coupling", "program": "dft", "known_error": "In our tests on 11 semiconductors with no atom heavier than tellurium, r²SCAN's split-off energies were typically 5% under the measured ones (in Carrier and Wei, arXiv:cond-mat/0403409), while its gaps are usually too narrow, and its spin splittings have had only one test against measurement (Sakano et al., arXiv:1205.3005)."}, "notes": ["The bands, and so the gap, were made self-consistent with spin–orbit coupling, with no atom moved.", "Coordinates of k are in the reciprocal axes of the conventional cell.", "The remaining notes are on the crystal's structure and ground state.", "In a crystal of molecules, the gap in r²SCAN+rVV10 was typically 35 to 45% narrower than by G₀W₀ in our tests."], "values": {"r²SCAN_gap_without_the_coupling_eV": 3.34, "r²SCAN_gap_with_the_coupling_eV": 3.32, "valence_top_at": "near k = (0.46, 0.17, 0.04)", "conduction_bottom_at": "zone-boundary point k = (0.5, 0.5, 0.5)", "valence_spin_splitting_meV": 21, "conduction_spin_splitting_meV": 0, "conduction_spin_splitting_coefficient_α_eV_Å": "under 0.05"}, "structure": {"cell": {"a": 5.301, "b": 8.63, "c": 9.415, "alpha": 74.1, "beta": 82.15, "gamma": 76.86}, "sites": [["C", "1a", 0, 0, 0], ["C", "1a", 0.0326, 0.3691, 0.1957], ["C", "1a", 0.0658, 0.5653, 0.33], ["C", "1a", 0.0927, 0.9578, 0.8657], ["C", "1a", 0.1386, 0.9383, 0.1252], ["C", "1a", 0.2366, 0.259, 0.2689], ["C", "1a", 0.2727, 0.455, 0.4003], ["C", "1a", 0.3273, 0.8502, 0.8515], ["C", "1a", 0.3601, 0.3021, 0.3695], ["C", "1a", 0.3757, 0.8321, 0.1102], ["C", "1a", 0.4477, 0.3009, 0.8706], ["C", "1a", 0.4647, 0.7878, 0.9771], ["C", "1a", 0.5431, 0.4125, 0.9209], ["C", "1a", 0.5569, 0.2585, 0.7403], ["C", "1a", 0.7386, 0.6441, 0.1473], ["C", "1a", 0.7455, 0.4838, 0.8398], ["C", "1a", 0.762, 0.3283, 0.6599], ["C", "1a", 0.8539, 0.4413, 0.7089], ["C", "1a", 0.8544, 0.6072, 0.8868], ["C", "1a", 0.9489, 0.5249, 0.224], ["H", "1a", 0.062, 0.9663, 0.2303], ["H", "1a", 0.3011, 0.1386, 0.2474], ["H", "1a", 0.2788, 0.822, 0.5025], ["H", "1a", 0.2888, 0.246, 0.9336], ["H", "1a", 0.3669, 0.4894, 0.479], ["H", "1a", 0.3958, 0.8143, 0.7492], ["H", "1a", 0.5222, 0.2152, 0.4238], ["H", "1a", 0.4585, 0.4434, 0.0236], ["H", "1a", 0.4849, 0.1702, 0.702], ["H", "1a", 0.5784, 0.8206, 0.5065], ["H", "1a", 0.5269, 0.7429, 0.3258], ["H", "1a", 0.8502, 0.2934, 0.5593], ["H", "1a", 0.813, 0.0821, 0.0058], ["H", "1a", 0.8729, 0.7121, 0.7919], ["H", "1a", 0.9351, 0.3335, 0.1191], ["H", "1a", 1.0099, 0.4985, 0.6455], ["H", "1a", 0.9983, 0.684, 0.3556], ["H", "1a", 0.9769, 0.0067, 0.7712], ["H", "1a", 1.0485, 0.5548, 0.9247], ["O", "1a", 0.4559, 0.7584, 0.4892], ["N", "1a", 0.5535, 0.7429, 0.2113], ["N", "1a", 0.6924, 0.6716, 0.0038], ["Cl", "1a", 0.8813, 0.9332, 0.5193]], "relaxed_in": "r²SCAN+rVV10", "starting_structure": "a measured one from the Crystallography Open Database"}, "ground_state": {"method": "r²SCAN+rVV10", "program": "dft", "energy_above_hull_meV_per_atom": 158, "magnetic_order": "none"}, "notes_on_the_results": {"notes": ["Without the coupling, neither edge is a threefold level that lies clear of the other bands, so no split-off energy is given.", "Spins at the valence edge: the band's two branches lie 21 meV apart. The edge lies 0.145 Å⁻¹ from the zone-boundary point k = (0.5, 0, 0), where time reversal makes them meet, and 11 meV higher than the band there. The mean of the two branches is higher at the edge too, and without the coupling the edge already lies 0.24 Å⁻¹ from that point. So it has been moved by something besides the splitting, and no linear coefficient describes it. Close to that point the band's branches part by 2αk, with α of 0.10 eV Å roughly along [1 −1 0] and next to nothing across it, which doesn't count as the edge's.", "Spins at the conduction edge: the band's two branches lie within 1 meV of each other. Near the zone-boundary point k = (0.5, 0.5, 0.5) they have no splitting that is linear in k, or one with a coefficient under 0.05 eV Å.", "The remaining notes are on the crystal's structure and ground state.", "Its volume ends 7% smaller than in the measured structure from which it began. The calculation leaves out thermal and zero-point expansion."]}, "run_times": {"this_property": ["r²SCAN single point, 2 runs (43 atoms): 10 s (30 k-points) and 28 s (112 k-points) on 16 vCPUs (Intel Xeon).", "r²SCAN single point with band energies, 2 runs (43 atoms, 30 k-points): 22 s (bands at 56 k-points) and 24 s (bands at 115 k-points) on 16 vCPUs (Intel Xeon).", "r²SCAN+SOC single point with band energies (43 atoms, 30 k-points, with a search for the band edges over many further k-points): 65 s on 16 vCPUs (AMD EPYC).", "Together these used 40 vCPU-minutes."]}}